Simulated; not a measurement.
{"formula": "Bi3ScS6", "space_group": "P2_1/m", "property": "orbital make-up of the electronic states", "method": {"name": "r²SCAN+rVV10, with Löwdin's projections of the states", "program": "our DFT code", "known_error": "In our tests on 61 crystals, our DFT code and VASP agreed within 0.05 eV on a centre and 1 point on a share nine times in ten, but another choice of orbitals often changes a share by 10 to 60% of itself, and typically moves a centre by 0.1 eV, or by 0.3 for an early metal's d and 0.7 for a metal's p."}, "notes": ["Our DFT code projects the states on free atoms' orbitals, made orthogonal by Löwdin's method, and our own script averages over energy, so counts and shares are approximate.", "A shell's centre is the mean energy of the middle 80% of its filled states, over all its element's atoms, and its marks are the means around their 10% and 90% points. Its count includes its share of the bonds, so a formally empty shell has one too.", "Energies are from the valence-band top, and states are counted down to −17 eV. A shell may have gaps between its marks, so its centre is a mean and needn't be a level. Weight in a distant band can pull a mark far out, and the centre too.", "The shares of the highest filled and the lowest empty state are means over any states that are degenerate with them. Those within 0.3 eV can differ, since a flatter band nearby can outweigh that state.", "The rest of the states lies in shells that aren't named, such as most elements' outer s, or in no orbital, as between the atoms. Most metals' empty p shells aren't projected on, so their neighbours' counts and shares take in part of that weight.", "The d shell of Sc is wide enough to take in part of the neighbours' states, so its weight in the filled states can be too high.", "These states are calculated without spin–orbit coupling, which would split Bi 6p.", "The remaining notes are on the crystal's structure and ground state.", "Without spin–orbit coupling, the gap in r²SCAN+rVV10 of a compound of Pb, Bi or Po can be far wider than the real one, as it is in PbTe and Bi₂Te₃.", "With spin–orbit coupling a gap in r²SCAN+rVV10 is usually too narrow, so it needn't be nearer the real one than the gap without."], "structure": {"cell": {"a": 11.272, "b": 3.857, "c": 11.419, "beta": 103.52}, "sites": [["Bi", "2e", 0.088, 0.25, 0.1649], ["Bi", "2e", 0.3464, 0.25, 0.9143], ["Bi", "2e", 0.8039, 0.25, 0.5087], ["Sc", "2e", 0.4669, 0.25, 0.3221], ["S", "2e", 0.0372, 0.25, 0.3814], ["S", "2e", 0.0751, 0.25, 0.8961], ["S", "2e", 0.4037, 0.25, 0.5437], ["S", "2e", 0.5658, 0.25, 0.8749], ["S", "2e", 0.6855, 0.25, 0.2462], ["S", "2e", 0.7151, 0.25, 0.7014]], "relaxed_in": "r²SCAN+rVV10", "starting_structure": "a calculated one from the Alexandria database"}, "values": {"filled_shells": {"Bi 6s": {"electrons_per_atom": 1.9, "centre_eV": -10.32, "lower_mark_eV": -14.1, "upper_mark_eV": -3.4}, "Bi 6p": {"electrons_per_atom": 2.2, "centre_eV": null, "lower_mark_eV": null, "upper_mark_eV": -1.8}, "Sc 3d": {"electrons_per_atom": 1.5, "centre_eV": null, "lower_mark_eV": null, "upper_mark_eV": -1.0}, "S 3p": {"electrons_per_atom": 4.7, "centre_eV": -2.64, "lower_mark_eV": -5.3, "upper_mark_eV": -0.9}}, "shares_within_0.3_eV_of_the_valence_band_top_percent": {"S 3p": 82, "Bi 6s": 7, "Bi 6p": 6, "Sc 3d": 2, "the rest": 3}, "shares_within_0.3_eV_of_the_conduction_band_bottom_percent": {"Bi 6p": 61, "S 3p": 14, "Sc 3d": 8, "Bi 6s": 1, "the rest": 16}, "shares_of_the_highest_filled_state_percent": {"S 3p": 83, "Bi 6s": 7, "Bi 6p": 7, "Sc 3d": 1, "the rest": 4}, "shares_of_the_lowest_empty_state_percent": {"Bi 6p": 65, "S 3p": 9, "Sc 3d": 4, "Bi 6s": 1, "the rest": 21}}, "ground_state": {"method": "r²SCAN+rVV10", "program": "our DFT code", "energy_above_hull_meV_per_atom": 84, "magnetic_order": "none"}, "notes_on_the_results": {"notes": ["Part of Bi 6p lies far down, among the s bands, which pull its lower mark down to −12.6 eV, and can pull its centre too, which comes out at −4.66 eV, so neither is given as a value.", "Part of Sc 3d lies far down, among the s bands, which pull its lower mark down to −9.2 eV, and can pull its centre too, which comes out at −2.66 eV, so neither is given as a value."]}, "run_times": {"this_property": ["Our DFT code, r²SCAN+rVV10 single point with density of states (20 atoms, 63 k-points, 375-point k-mesh for the density of states): 50 s on 16 vCPUs (AMD EPYC)."]}}